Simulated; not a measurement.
{"formula": "Ti2S", "space_group": "Pnma", "property": "orbital make-up of the electronic states", "method": {"name": "r²SCAN, with Löwdin's projections of the states", "program": "our DFT code", "known_error": "In our tests on 61 crystals, our DFT code and VASP agreed within 0.05 eV on a centre and 1 point on a share nine times in ten, but another choice of orbitals often changes a share by 10 to 60% of itself, and typically moves a centre by 0.1 eV, or by 0.3 for an early metal's d and 0.7 for a metal's p."}, "notes": ["Our DFT code projects the states on free atoms' orbitals, made orthogonal by Löwdin's method, and our own script averages over energy, so counts and shares are approximate.", "A shell's centre is the mean energy of the middle 80% of its filled states, over all its element's atoms, and its marks are the means around their 10% and 90% points. Its count includes its share of the bonds, so a formally empty shell has one too.", "Energies are from the Fermi level, and states are counted down to −17 eV. A shell may have gaps between its marks, so its centre is a mean and needn't be a level. Weight in a distant band can pull a mark far out, and the centre too.", "Densities of states are of both spins, and are converged to about 5%, except beside narrow peaks and in dips. Those at the Fermi level are averaged over about 0.1 eV, so beside a steep edge they take in its tail.", "The rest of the states lies in shells that aren't named, such as most elements' outer s, or in no orbital, as between the atoms. Most metals' empty p shells aren't projected on, so their neighbours' counts and shares take in part of that weight."], "structure": {"cell": {"a": 17.208, "b": 3.339, "c": 9.15}, "sites": [["Ti", "4c", 0.0118, 0.25, 0.1168], ["Ti", "4c", 0.1109, 0.25, 0.8406], ["Ti", "4c", 0.1587, 0.25, 0.5345], ["Ti", "4c", 0.267, 0.25, 0.2575], ["Ti", "4c", 0.3508, 0.25, 0.5861], ["Ti", "4c", 0.4695, 0.25, 0.8846], ["S", "4c", 0.1259, 0.25, 0.28], ["S", "4c", 0.2388, 0.25, 0.9713], ["S", "4c", 0.424, 0.25, 0.1567]], "relaxed_in": "r²SCAN", "starting_structure": "a guess, made by putting other elements into another crystal's structure, and relaxing or resizing it with learned potentials"}, "values": {"filled_shells": {"Ti 3d": {"electrons_per_atom": 3.1, "centre_eV": -1.85, "lower_mark_eV": -6.5, "upper_mark_eV": -0.4}, "S 3p": {"electrons_per_atom": 4.5, "centre_eV": -6.15, "lower_mark_eV": -7.6, "upper_mark_eV": -4.5}}, "states_at_the_fermi_level_per_eV_per_atom": 0.63, "mean_states_per_eV_per_atom_in_ranges_from_the_fermi_level": {"−1.5 to 0 eV": 0.81, "−0.3 to 0 eV": 0.58, "0 to 0.3 eV": 0.56, "0 to 1.5 eV": 0.77}, "shares_at_the_fermi_level_percent": {"Ti 3d": 91, "S 3p": 2, "the rest": 7}, "states_at_the_fermi_level_per_eV_per_atom_of_its_element": {"Ti 3d": 0.86, "S 3p": 0.041}}, "ground_state": {"method": "r²SCAN", "program": "our DFT code", "energy_above_hull_meV_per_atom": 15, "magnetic_order": "none"}, "notes_on_the_results": {"notes": ["Within 1.5 eV of the Fermi level the density of states, per eV and atom and averaged over about 0.1 eV, is highest (1.21) at the lower end of that range. Within 1.5 eV of the Fermi level it is lowest (0.50) at +0.25 eV.", "The remaining notes are on the crystal's structure and ground state.", "The crystal lies 15 meV per atom above another structure of this formula, a measured one (COD 2310457) in space group Pnnm."]}, "run_times": {"this_property": ["Our DFT code, r²SCAN single point with density of states (36 atoms, 132 k-points, 560-point k-mesh for the density of states): 5.9 min on 16 vCPUs (Intel Xeon)."]}}